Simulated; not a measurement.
{"formula": "Na2Pb3ThS6", "space_group": "C2/m", "property": "relaxed structure and formation energy", "method": {"name": "r²SCAN+rVV10", "program": "our DFT code"}, "notes": ["A learned potential took the relaxation's first steps, and DFT finished it. No distortion of lower symmetry was looked for, except any that an order of spins or orbitals brings, so the crystal may be unstable against one.", "The values with spin–orbit coupling rest on a further run, with no atom moved. All the others leave it out. In our tests on ThN and ThTe, the coupling raised the formation energy by 0.01 eV per atom in our DFT code, but by 0.06 and 0.03 in VASP.", "The hull is built from a list of measured and predicted phases of these elements, in the same method. Most of those were relaxed by a learned potential and then loosely by DFT, which in a few left the potential's cell as it was.", "In our tests the cohesive energies of Th to Cm missed by up to 1 eV per atom.", "Without spin–orbit coupling, which lowers free atoms of Tl, Pb, Bi and Po, the cohesive energy is too high.", "A label such as Pb1 counts that element's sites, in the structure's order.", "The formation energy is relative to bcc Na, fcc Pb, fcc Th and orthorhombic S₈.", "Our list of phases has no other structure of this formula, so none was compared.", "Thorium has no stable isotope, so this crystal is radioactive.", "The gap in r²SCAN+rVV10 is typically 20 to 30% too narrow, by our tests.", "With spin–orbit coupling a gap in r²SCAN+rVV10 is usually too narrow, so it needn't be nearer the real one than the gap without."], "values": {"formation_energy_eV_per_atom": -1.283, "energy_above_hull_meV_per_atom": 8, "cohesive_energy_eV_per_atom": 4.32, "band_gap_eV": 2.37, "gap_is_direct": true, "least_direct_gap_eV": 2.37, "density_g_per_cm3": 6.01, "volume_Å3_per_atom": 25.13, "magnetic_order": "none", "formation_energy_with_spin_orbit_eV_per_atom": -1.219, "band_gap_with_spin_orbit_eV": 1.97, "least_direct_gap_with_spin_orbit_eV": 1.97, "dimensions_of_bonding": 3, "is_polar": false, "nearest_neighbours_Å": {"Th–S": 2.78, "Na–S": 2.9, "Pb–S": 2.91}, "neighbours": {"Na": "6 S (2 at 2.90, 2 at 2.92 and 2 at 2.97 Å) [NaS₆ octahedron, angles 85 to 93°]", "Pb1": "6 S (4 at 2.95 and 2 at 3.03 Å) [PbS₆ octahedron, angles 83 to 97°]", "Pb2": "6 S (2 at 2.91, 2 at 2.95 and 2 at 3.08 Å) [PbS₆ octahedron, angles 84 to 94°]", "Th": "6 S (4 at 2.78 and 2 at 2.81 Å) [ThS₆ octahedron]", "S1": "1 Th at 2.81 Å, 3 Pb (2 at 2.91 and 1 at 3.03 Å) and 2 Na at 2.97 Å", "S2": "1 Th at 2.78 Å, 2 Na at 2.90 and 2.92 Å and 3 Pb (2 at 2.95 and 1 at 3.08 Å)"}, "lowest_mixture_of_other_formulas": [{"formula": "PbS", "space_group": "Fm-3m", "share_of_atoms": 0.5, "formation_energy_eV_per_atom": -0.671, "structure_is_from": "the Materials Project"}, {"formula": "Na2ThS3", "space_group": "C2/m", "share_of_atoms": 0.5, "formation_energy_eV_per_atom": -1.911, "structure_is_by_analogy": true}], "energy_above_that_mixture_meV_per_atom": 8}, "structure": {"cell": {"a": 7.135, "b": 12.322, "c": 7.242, "beta": 108.69}, "sites": [["Na", "4g", 0, 0.167, 0], ["Pb", "2c", 0, 0, 0.5], ["Pb", "4h", 0, 0.3323, 0.5], ["Th", "2b", 0, 0.5, 0], ["S", "4i", 0.2652, 0, 0.2466], ["S", "8j", 0.238, 0.3416, 0.234]], "relaxed_in": "r²SCAN+rVV10", "before_relaxation": {"source": "a calculated one from the Alexandria database", "space_group": "C2/m", "cell": {"a": 7.218, "b": 12.487, "c": 7.287, "beta": 108.78}, "sites": [["Na", "4g", 0, 0.1678, 0], ["Pb", "2c", 0, 0, 0.5], ["Pb", "4h", 0, 0.3335, 0.5], ["Th", "2b", 0, 0.5, 0], ["S", "4i", 0.268, 0, 0.2467], ["S", "8j", 0.2364, 0.3436, 0.234]]}}, "notes_on_the_results": {"notes": ["Through its 6 S, Na shares edges with 3 Na, 6 Pb and 3 Th, and corners with 6 Pb. Through its 6 S, each Pb shares edges with 4 Na, 6 Pb and 2 Th, and corners with 4 Na and 2 Th. Through its 6 S, Th shares edges with 6 Na and 6 Pb, and corners with 6 Pb.", "No moments survive from a start with parallel spins.", "The band gap is direct, at the zone-boundary point k = (0, 0, 0.5). Here k is in the reciprocal axes of the conventional cell."], "on_the_method": {"known_error": "On compounds with a large volume per atom in our tests, it missed measured formation enthalpies by 0.06 eV per atom and volumes by 1.7% on average. Its competing phases and elements may have used any of our builds. Put on one zero, their energies agreed within 0.13 meV per atom in nine of ten, but about one magnetic run in fifty ended in another state."}}, "run_times": {"relaxation_and_ground_state": ["The learned potential PET-MAD, first guess at the structure, which DFT may not use (12 atoms): 9 s on 4 vCPUs (AMD EPYC).", "Our DFT code, r²SCAN+rVV10 single point, 2 runs (12 atoms): 7 s (3×3×3 k-mesh) and 11 s (32 k-points, spin-polarised) on 4 vCPUs (AMD EPYC).", "Our DFT code, r²SCAN+rVV10 single point (12 atoms, 135 k-points): 8 s on 16 vCPUs (AMD EPYC).", "Our DFT code, r²SCAN+rVV10 relaxation (12 atoms, 32 k-points, 7 steps): 10 s on 16 vCPUs (AMD EPYC).", "Our DFT code, r²SCAN+rVV10 single point with band energies (12 atoms, 32 k-points, bands at 79 k-points): 6 s on 16 vCPUs (AMD EPYC).", "Our DFT code, r²SCAN+rVV10 single point with band energies (12 atoms, 32 k-points, bands at 14 k-points): 10 s on 4 vCPUs (AMD EPYC).", "Our DFT code, r²SCAN+rVV10+SOC single point with band energies, 2 runs (12 atoms, 3×3×3 k-mesh): 7 s (with a search for the band edges over many further k-points) and 12 s (bands at 10 k-points) on 16 vCPUs (AMD EPYC).", "Together these used 14 vCPU-minutes."]}}